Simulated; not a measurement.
{"formula": "Ti8Nb2CrSb5", "space_group": "I422", "property": "relaxed structure and formation energy", "method": {"name": "r²SCAN", "program": "dft", "known_error": "On magnetic metals in our tests, it missed measured formation enthalpies by 0.08 eV per atom and volumes by 2% on average. Its competing phases and elements may have used any of our builds. Put on one zero, their energies agreed within 0.13 meV per atom in nine of ten, but about one magnetic run in fifty ended in another state."}, "notes": ["A learned potential took the relaxation's first steps, and DFT finished it. No distortion of lower symmetry was looked for, except any that an order of spins or orbitals brings, so the crystal may be unstable against one.", "The values with spin–orbit coupling rest on a further run, with no atom moved and the spins started along c. All the others leave it out.", "The hull is built from a list of measured and predicted phases of these elements, in the same method. Most of those were relaxed by a learned potential and then loosely by DFT, which in a few left the potential's cell as it was.", "In our tests the cohesive energies of 22 transition metals missed by 0.4 eV per atom on average, and a compound carries its elements' errors in proportion.", "The states at the Fermi level are averaged over about 0.1 eV.", "A label such as Sb1 counts that element's sites, in the structure's order.", "Our list of phases has no other structure of this formula, so none was compared.", "r²SCAN puts the magnetic metals Cr, Fe and Co too low in energy beside many of their compounds, so one that has been made can seem unstable, most of all where that element is among its competing phases. In our tests, the formation energies of CoSb, Co₂P, Zr₂Co, HfCo₂, FeGe, FeSi and Cr₃Si lay about 0.1 to 0.2 eV per atom above measured ones, but those of Pt's alloys with Cr or Fe (CrPt₃, FePt, FePt₃ and Fe₃Pt) lay about as far below.", "r²SCAN can give a metal moments that are too large, or that the real one lacks, and can choose the wrong order."], "structure": {"cell": {"a": 10.499, "c": 5.326}, "sites": [["Ti", "16k", 0.0725, 0.2207, 0.7623], ["Nb", "4c", 0, 0.5, 0], ["Cr", "2a", 0, 0, 0], ["Sb", "2b", 0, 0, 0.5], ["Sb", "8j", 0.3324, 0.8324, 0.25]], "relaxed_in": "r²SCAN", "before_relaxation": {"source": "a calculated one, made by putting other elements into a structure from the Materials Project or the Crystallography Open Database and relaxing it with the learned potential PET-OMat", "space_group": "I422", "cell": {"a": 10.5, "c": 5.359}, "sites": [["Ti", "16k", 0.0713, 0.2167, 0.7669], ["Nb", "4c", 0, 0.5, 0], ["Cr", "2a", 0, 0, 0], ["Sb", "2b", 0, 0, 0.5], ["Sb", "8j", 0.3319, 0.8319, 0.25]]}}, "values": {"formation_energy_eV_per_atom": -0.45, "energy_above_hull_meV_per_atom": 49, "cohesive_energy_eV_per_atom": 4.61, "band_gap_eV": 0.0, "states_at_fermi_level_per_eV_per_atom": 0.81, "unenhanced_sommerfeld_coefficient_mJ_per_K2_per_mol_of_atoms": 1.9, "density_g_per_cm3": 6.96, "volume_Å3_per_atom": 18.35, "magnetic_order": "antiferromagnetic", "kind_of_order_is_decided_in_this_method": true, "net_moment_μB_per_formula_unit": 0.0, "formation_energy_with_spin_orbit_eV_per_atom": -0.449, "band_gap_with_spin_orbit_eV": 0.0, "states_at_fermi_level_with_spin_orbit_per_eV_per_atom": 0.8, "dimensions_of_bonding": 3, "is_polar": false, "nearest_neighbours_Å": {"Cr–Sb": 2.66, "Nb–Nb": 2.66, "Ti–Cr": 2.75, "Ti–Sb": 2.78}, "neighbours": {"Ti": "1 Cr at 2.75 Å, 5 Sb at 2.78 to 3.13 Å, 6 Ti at 2.95 to 3.45 Å and 2 Nb at 3.28 and 3.34 Å", "Nb": "2 Nb at 2.66 Å, 4 Sb at 2.82 Å and 8 Ti (4 at 3.28 and 4 at 3.34 Å)", "Cr": "2 Sb at 2.66 Å and 8 Ti at 2.75 Å", "Sb1": "2 Cr at 2.66 Å and 8 Ti at 2.81 Å", "Sb2": "8 Ti at 2.78 to 3.13 Å and 2 Nb at 2.82 Å"}, "shortest_distances_of_other_pairs_Å": {"Sb–Sb": 3.62}, "lowest_mixture_of_other_formulas": [{"formula": "Ti3NbSb2", "space_group": "Immm", "share_of_atoms": 0.75, "formation_energy_eV_per_atom": -0.528, "structure_is_from": "our own calculations"}, {"formula": "Ti2Sb", "space_group": "Cmce", "share_of_atoms": 0.188, "formation_energy_eV_per_atom": -0.551, "structure_is_from": "our own calculations"}, {"formula": "Cr", "share_of_atoms": 0.062}], "energy_above_that_mixture_meV_per_atom": 49}, "notes_on_the_results": {"notes": ["The formation energy is relative to ω-Ti (lower in r²SCAN than its usual form), bcc Nb, antiferromagnetic bcc Cr and rhombohedral Sb."]}, "run_times": {"relaxation_and_ground_state": ["The learned potential PET-OMat, first guess at the structure, which DFT may not use (16 atoms): 6 s on 4 vCPUs (AMD EPYC).", "r²SCAN single point, 9 runs: from 14 s (16 atoms, 160 k-points, light settings) to 6.4 min (32 atoms, 96 k-points, spin-polarised, light settings) on 4 vCPUs, summing to 24 min.", "r²SCAN relaxation (16 atoms, 160 k-points, spin-polarised, 5 steps): 2.0 min on 4 vCPUs (Intel Xeon 6975P-C).", "r²SCAN single point with band energies (32 atoms, 160 k-points, bands at 66 k-points, spin-polarised): 1.7 min on 16 vCPUs (Intel Xeon 6975P-C).", "r²SCAN single point with density of states (32 atoms, 32 k-points, 256-point k-mesh for the density of states, spin-polarised): 5.0 min on 4 vCPUs (Intel Xeon Platinum 8488C).", "r²SCAN+SOC single point with density of states (32 atoms, 32 k-points, 256-point k-mesh for the density of states): 2.2 min on 16 vCPUs (AMD EPYC).", "Together these used 3.1 vCPU-hours."]}}